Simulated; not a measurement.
{"material": "amorphous Ge₈In₅Se₈₇", "family": "infrared chalcogenide glasses", "design": {"base": "Se", "second": "Ge", "second_percent": 8, "third": "In", "third_percent": 5, "fourth": null, "fourth_percent": 0}, "nominal_atomic_percent": {"Ge": 8.0, "In": 5.0, "Se": 87.0}, "method": "One cell of this glass, which learned potentials quenched from the melt and DFT then relaxed. One cell's values scatter about the glass's. The melts were cooled under a load, which was chosen to bring six trial glasses near their measured densities. So fast a quench leaves more disorder than a real glass has, and the composition may really crystallise or unmix. VASP then calculated the cells in r²SCAN+rVV10 at one k-point, without spin. A cell counts as relaxed if no force is over 0.15 eV/Å. A learned potential proposes how the ions follow a strain or a field, and directions in which it slides are pinned. That can leave one cell's modulus a fifth too high. The moduli are Voigt's averages, an upper bound. Neighbours are counted within 0.4 Å of the sum of their covalent radii but not across four-membered rings, and their means are over the atoms. The mean bond length averages each kind of bond's median. The formation energy is from the elements' crystals and molecules, whose runs had their own cutoff and k-meshes, with no correction. The electrons' responses are plain r²SCAN's. The spectrum is of independent electrons on a finer mesh, with the empty bands raised by HSE06's shift. Tauc's line is fitted where α is 100,000 to 400,000 per cm. The index is at 1550 nm, from that spectrum alone. The index leaves out the defects' absorption, below the Tauc gap or under 0.25 eV in r²SCAN. A nearly gapless cell's index can be a fifth from the others'.", "check_against_measurements": {"summary": "Against measurements on chalcogenide films and glasses, this method's mean error, and its root-mean-square error in a change, were: density 3% low and 4% (32 cases, and 1 with no value); Young's modulus 14% low and 20% (32 cases); index 7% high and 11% (18 cases); dielectric constant κ 4% high and 24% (8 cases, and 2 with no value); Tauc gap 22% low and 29% (27 cases). Over amorphous materials of all sorts, they were 1% high and 2% for 50 bond lengths, and 1% high and 13% for 53 coordination numbers. Between like materials the Tauc gap did no better than predicting no change. There were too few cases to judge dielectric constant κ. No formation energy or thermal conductivity was compared.", "properties": {"density": {"bar": "met", "least_change_taken_as_resolved": "10%"}, "Young's modulus": {"bar": "missed, with an error in a change of 20%, against a bar of 13% and 44% for predicting no change", "least_change_taken_as_resolved": "22%"}, "refractive index": {"bar": "missed, with an error in a change of 11%, against a bar of 3.5% and 22% for predicting no change", "least_change_taken_as_resolved": "13%"}, "mean bond length": {"bar": "missed, with an error in a change of 2.7% among films, against a bar of 2% and 22% for predicting no change", "least_change_taken_as_resolved": "4%"}, "mean coordination number": {"bar": "missed, with an error in a change of 13% (15% among films), against a bar of 10% and 69% for predicting no change", "least_change_taken_as_resolved": "17%"}}, "failed": {"Tauc gap, between like materials": "an error in a change of 29%, against a bar of 9% and 24% for predicting no change"}}, "atoms_in_the_cell": {"Ge": 8, "In": 6, "Se": 88}, "density_g_per_cm3": 4.292, "youngs_modulus_gpa": 13.218, "mean_coordination": 2.333, "mean_bond_length_angstrom": 2.426, "formation_energy_ev_per_atom": -0.063, "static_dielectric_constant": 10.697, "refractive_index": 2.686, "tauc_gap_ev": 1.261, "bulk_modulus_gpa": 11.755, "shear_modulus_gpa": 5.035, "electronic_dielectric_constant": 7.295, "hse06_gap_between_levels_at_gamma_ev": 0.774, "failures": [], "structure_from_the_learned_potential": {"cubic_cell_side_angstrom": 14.539, "positions_angstrom": {"Ge": [[11.295, 0.6, 2.512], [8.074, 5.815, 1.405], [5.824, 0.617, 4.172], [3.992, 4.724, 8.326], [12.658, 1.609, 10.809], [4.789, 2.753, 6.088], [8.924, 13.431, 9.567], [2.578, 10.738, 6.929]], "In": [[1.292, 3.038, 13.451], [2.492, 8.31, 9.848], [4.64, 4.034, 11.974], [11.597, 2.238, 13.768], [8.415, 2.83, 2.721], [1.591, 6.52, 6.078]], "Se": [[9.762, 7.45, 13.057], [10.096, 0.546, 0.492], [5.397, 11.119, 0.542], [6.459, 6.861, 14.516], [11.197, 11.415, 14.196], [11.11, 12.895, 3.396], [1.732, 4.364, 4.579], [0.398, 1.985, 7.801], [6.846, 2.036, 10.244], [3.414, 8.075, 0.981], [13.593, 10.697, 5.441], [13.099, 1.532, 6.313], [3.574, 7.987, 5.178], [0.786, 9.031, 11.874], [11.11, 8.031, 0.498], [10.608, 2.248, 4.016], [2.534, 10.038, 4.683], [13.918, 10.658, 11.028], [9.537, 11.596, 10.935], [9.872, 7.102, 2.305], [10.55, 2.392, 11.419], [8.903, 3.877, 0.356], [7.027, 8.876, 4.538], [8.314, 8.709, 6.545], [13.323, 6.161, 3.589], [4.767, 9.646, 2.198], [12.239, 9.215, 10.094], [8.464, 9.857, 2.955], [3.038, 14.196, 12.339], [4.905, 10.572, 7.582], [6.975, 1.846, 5.885], [9.907, 12.907, 12.971], [3.646, 11.41, 10.303], [1.444, 7.743, 2.126], [14.389, 6.729, 13.369], [7.004, 2.98, 12.396], [7.828, 8.59, 13.62], [0.059, 9.493, 1.168], [4.939, 14.187, 13.76], [11.418, 4.638, 7.383], [12.681, 9.423, 2.387], [12.528, 14.006, 9.784], [2.509, 2.805, 11.195], [7.608, 12.006, 2.586], [11.58, 9.663, 6.324], [13.644, 0.787, 2.03], [2.513, 11.924, 12.317], [4.844, 5.134, 6.124], [4.544, 13.579, 6.964], [13.754, 12.524, 6.869], [13.413, 12.227, 14.116], [13.863, 1.192, 12.835], [4.919, 8.318, 8.249], [4.078, 13.078, 1.059], [5.457, 12.906, 4.874], [7.119, 14.318, 10.85], [11.98, 4.393, 0.561], [12.317, 6.562, 8.477], [13.94, 12.992, 1.766], [3.159, 5.32, 13.818], [13.997, 4.001, 4.223], [14.118, 5.426, 11.454], [13.66, 3.197, 9.301], [7.626, 12.675, 7.71], [11.908, 5.796, 10.682], [1.009, 9.416, 8.014], [4.333, 4.724, 1.235], [1.905, 5.827, 8.665], [8.938, 13.319, 4.256], [10.702, 0.058, 8.478], [11.242, 10.574, 8.445], [3.718, 2.361, 8.16], [7.146, 4.998, 3.416], [5.902, 11.03, 10.83], [3.765, 1.805, 4.203], [5.66, 5.269, 9.836], [2.217, 13.089, 6.934], [13.718, 7.317, 5.578], [10.028, 5.57, 5.776], [4.438, 2.431, 0.662], [8.227, 6.437, 7.036], [14.31, 4.814, 0.416], [7.091, 0.634, 2.205], [13.94, 14.272, 5.212], [2.226, 1.768, 1.015], [9.186, 11.856, 6.19], [4.171, 7.981, 11.932], [5.976, 8.645, 10.654]]}}, "structure_relaxed_by_dft": {"cubic_cell_side_angstrom": 14.705, "positions_angstrom": {"Ge": [[11.395, 0.747, 2.594], [8.094, 5.785, 1.307], [5.927, 0.586, 4.238], [3.949, 4.635, 8.389], [12.793, 1.602, 11.027], [4.8, 2.691, 6.139], [9.163, 13.53, 9.826], [2.707, 10.936, 7.152]], "In": [[1.248, 3.141, 13.669], [2.612, 8.029, 9.422], [4.517, 3.879, 12.07], [11.742, 2.276, 14.002], [8.455, 2.92, 2.801], [1.578, 6.292, 5.939]], "Se": [[10.046, 8.194, 13.114], [10.182, 0.616, 0.588], [5.44, 11.349, 0.828], [6.738, 7.013, 14.451], [11.288, 11.643, 14.575], [11.307, 13.242, 3.605], [1.692, 4.271, 4.337], [0.25, 2.038, 7.923], [6.894, 1.774, 10.369], [3.444, 8.19, 0.947], [13.955, 10.65, 5.407], [13.21, 1.361, 6.38], [3.651, 7.947, 5.45], [0.321, 9.303, 11.864], [11.45, 7.313, 0.276], [10.668, 2.399, 4.094], [2.771, 10.059, 4.938], [12.989, 10.397, 11.49], [9.822, 11.665, 11.166], [9.929, 7.226, 2.048], [10.703, 2.46, 11.635], [8.906, 3.828, 0.357], [7.195, 9.143, 4.711], [8.48, 8.871, 6.701], [13.35, 6.088, 3.67], [4.905, 9.613, 2.234], [11.992, 9.137, 9.775], [8.649, 10.159, 3.151], [3.284, 14.441, 12.706], [5.074, 10.663, 7.667], [7.028, 1.895, 5.927], [9.965, 12.985, 13.228], [3.91, 11.709, 10.453], [1.51, 7.763, 2.133], [14.455, 7.377, 13.162], [6.904, 2.86, 12.466], [8.158, 8.899, 14.213], [0.124, 9.583, 1.289], [5.096, 14.352, 14.238], [11.507, 4.683, 7.273], [12.711, 9.131, 1.939], [12.716, 14.141, 10.044], [2.316, 2.776, 11.315], [7.809, 12.278, 2.783], [11.72, 9.98, 6.037], [13.718, 0.981, 2.033], [2.754, 12.19, 12.429], [4.872, 5.08, 6.22], [4.792, 13.727, 7.138], [14.229, 12.552, 6.713], [13.507, 12.486, 14.452], [14.008, 1.222, 13.068], [4.976, 8.369, 8.08], [4.131, 13.333, 1.381], [5.72, 13.039, 5.059], [7.333, 14.3, 11.158], [12.338, 4.316, 0.815], [12.626, 6.52, 8.267], [14.042, 13.327, 1.871], [3.182, 5.408, 13.842], [14.051, 3.98, 4.376], [14.09, 5.653, 11.553], [13.605, 3.187, 9.404], [7.847, 12.796, 7.963], [12.001, 6.038, 10.583], [1.113, 9.895, 8.507], [4.423, 4.898, 1.085], [1.751, 5.662, 8.578], [9.125, 13.651, 4.458], [10.902, 0.011, 8.705], [11.492, 10.881, 8.166], [3.727, 2.277, 8.209], [7.201, 5.166, 3.394], [6.044, 10.988, 11.053], [3.796, 1.647, 4.287], [5.459, 5.331, 9.977], [2.482, 13.288, 6.896], [13.939, 7.398, 5.549], [10.062, 5.674, 5.732], [4.5, 2.562, 0.683], [8.307, 6.574, 7.036], [14.562, 4.919, 0.398], [7.183, 0.679, 2.27], [14.379, 14.466, 5.258], [2.288, 1.894, 1.046], [9.424, 12.13, 6.356], [3.678, 8.241, 11.791], [5.77, 8.599, 10.846]]}}, "run_times": ["melt and quench on a learned NEP in LAMMPS, and an anneal on PET-MAD-S 1.6, 6 runs (97 to 103 atoms): 641 to 1,100 s each on 4 vCPUs (AMD EPYC, Intel Xeon).", "r²SCAN+rVV10 relaxation in VASP, 6 runs (97 to 103 atoms): 801 to 2,642 s each on 16 vCPUs (AMD EPYC).", "r²SCAN response to a field in VASP, 3 runs (97 to 102 atoms): 1,431 to 3,321 s each on 16 vCPUs (AMD EPYC, Intel Xeon).", "r²SCAN+rVV10 force constants in VASP, 3 runs (97 to 102 atoms): 433 to 853 s each on 16 vCPUs (AMD EPYC, Intel Xeon).", "r²SCAN+rVV10 elastic constants in VASP, 5 runs (97 to 102 atoms): 690 to 1,721 s each on 16 vCPUs (AMD EPYC, Intel Xeon).", "HSE06 levels in VASP, 4 runs (97 to 102 atoms): 213 to 266 s each on 16 vCPUs (AMD EPYC, Intel Xeon).", "r²SCAN optical spectrum in VASP, 4 runs (97 to 102 atoms): 464 to 850 s each on 16 vCPUs (AMD EPYC).", "r²SCAN response to a field in VASP, with no result: 69 s on 16 vCPUs (Intel Xeon).", "r²SCAN+rVV10 elastic constants in VASP, with no result: 1,010 s on 16 vCPUs (AMD EPYC)."]}